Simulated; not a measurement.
{"formula": "Ti5NiRu4", "space_group": "P4/mmm", "property": "plasma frequency and Fermi velocity", "method": {"name": "r²SCAN", "program": "The DFT code and BoltzTraP2 26.3.1", "known_error": "In our tests on 28 metals, its plasma frequencies missed the measured ones by 13% in the median and were mostly too high, most of all in the magnets Fe and FeSn, at 1.7 and 2.6 times the measured."}, "notes": ["BoltzTraP2 interpolated the bands from 3157 irreducible k-points. The sums over the Fermi surface are at 300 K, without spin–orbit coupling. The plasma frequency is Drude's, unscreened. All electrons are taken to have one mean free path λ, which isn't calculated. Correlations that make electrons heavier are left out.", "These are the figures of the magnetic order that is given, and can change much with that order.", "The remaining notes are on the crystal's structure and ground state.", "r²SCAN can give a metal moments that are too large, or that the real one lacks, and can choose the wrong order."], "structure": {"cell": {"a": 3.067, "c": 15.119}, "sites": [["Ti", "1a", 0, 0, 0], ["Ti", "2g", 0, 0, 0.2024], ["Ti", "2g", 0, 0, 0.4036], ["Ni", "1d", 0.5, 0.5, 0.5], ["Ru", "2h", 0.5, 0.5, 0.1014], ["Ru", "2h", 0.5, 0.5, 0.3046]], "relaxed_in": "r²SCAN", "starting_structure": "a calculated one from the Alexandria database"}, "values": {"plasma_frequency_eV": 3.0, "rms_fermi_velocity_1e5_m_per_s": 3.79, "resistivity_times_mean_free_path_1e-16_ohm_m2": 25.1, "lowest_plasma_frequency_eV": 2.73, "highest_plasma_frequency_eV": 3.13, "resistivity_times_mean_free_path_along_best_axis_1e-16_ohm_m2": 24.4, "resistivity_times_mean_free_path_along_worst_axis_1e-16_ohm_m2": 26.8}, "ground_state": {"method": "r²SCAN", "program": "dft", "energy_above_hull_meV_per_atom": 17, "magnetic_order": "antiferromagnetic"}, "notes_on_the_results": {"notes": ["The plasma frequency is 3.13 eV in the ab plane and 2.73 along c, with a root mean square of 3.00. On their own k-mesh, these sums have 0.34 states per eV and atom at the Fermi level.", "The resistivity times λ is 24.4 × 10⁻¹⁶ Ω m² in the ab plane and 26.8 along c, with a harmonic mean of 25.1."]}, "run_times": {"this_property": ["r²SCAN single point with band energies, 24 runs (20 atoms, 324 k-points, spin-polarised): from 36 s (bands at 40 k-points) to 2.1 min (bands at 320 k-points) on 16 vCPUs (AMD EPYC), summing to 32 min.", "BoltzTraP2, band interpolation and Boltzmann transport, 6 runs (20 atoms, 18 bands): from 6 s (40 irreducible k-points) to 2.2 min (3,157 irreducible k-points) on 4 vCPUs (AMD EPYC), summing to 3.1 min.", "Together these used 8.8 vCPU-hours."]}}